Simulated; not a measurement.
{"formula": "Ba5PdAu4", "space_group": "P4/mmm", "property": "orbital make-up of the electronic states", "method": {"name": "r²SCAN, with Löwdin's projections of the states", "program": "our DFT code", "known_error": "In our tests on 61 crystals, our DFT code and VASP agreed within 0.05 eV on a centre and 1 point on a share nine times in ten, but another choice of orbitals often changes a share by 10 to 60% of itself, and typically moves a centre by 0.1 eV, or by 0.3 for an early metal's d and 0.7 for a metal's p."}, "notes": ["Our DFT code projects the states on free atoms' orbitals, made orthogonal by Löwdin's method, and our own script averages over energy, so counts and shares are approximate.", "A shell's centre is the mean energy of the middle 80% of its filled states, over all its element's atoms, and its marks are the means around their 10% and 90% points. Its count includes its share of the bonds, so a formally empty shell has one too.", "Energies are from the Fermi level, and states are counted down to −12 eV, or −17 for Ba 5p. A shell may have gaps between its marks, so its centre is a mean and needn't be a level. Weight in a distant band can pull a mark far out, and the centre too.", "Densities of states are of both spins, and are converged to about 5%, except beside narrow peaks and in dips. Those at the Fermi level are averaged over about 0.1 eV, so beside a steep edge they take in its tail.", "The rest of the states lies in shells that aren't named, such as most elements' outer s, or in no orbital, as between the atoms. Most metals' empty p shells aren't projected on, so their neighbours' counts and shares take in part of that weight.", "The empty d shell of Ba is projected on for the shares, and not for the counts.", "The d shell of Ba is wide enough to take in part of the neighbours' states, so its weight at the Fermi level can be too high.", "These states are calculated without spin–orbit coupling, which would split Au 5d and Ba 5p."], "values": {"filled_shells": {"Ba 5p": {"electrons_per_atom": 6.0, "centre_eV": -14.27, "lower_mark_eV": -14.7, "upper_mark_eV": -13.8}, "Pd 4d": {"electrons_per_atom": 9.7, "centre_eV": -2.48, "lower_mark_eV": -2.9, "upper_mark_eV": -2.2}, "Au 5d": {"electrons_per_atom": 9.8, "centre_eV": -4.6, "lower_mark_eV": -4.9, "upper_mark_eV": -4.2}}, "states_at_the_fermi_level_per_eV_per_atom": 0.74, "mean_states_per_eV_per_atom_in_ranges_from_the_fermi_level": {"−1.5 to 0 eV": 0.32, "−0.3 to 0 eV": 0.61, "0 to 0.3 eV": 0.73, "0 to 1.5 eV": 0.81}, "shares_at_the_fermi_level_percent": {"Ba 5d": 65, "Au 5d": 3, "Pd 4d": 1, "the rest": 31}, "states_at_the_fermi_level_per_eV_per_atom_of_its_element": {"Ba 5d": 0.96, "Pd 4d": 0.11, "Au 5d": 0.051}}, "structure": {"cell": {"a": 3.963, "c": 19.763}, "sites": [["Ba", "1a", 0, 0, 0], ["Ba", "2g", 0, 0, 0.2026], ["Ba", "2g", 0, 0, 0.4052], ["Pd", "1d", 0.5, 0.5, 0.5], ["Au", "2h", 0.5, 0.5, 0.1011], ["Au", "2h", 0.5, 0.5, 0.3024]], "relaxed_in": "r²SCAN", "starting_structure": "a calculated one from the Alexandria database"}, "ground_state": {"method": "r²SCAN", "program": "our DFT code", "energy_above_hull_meV_per_atom": 33, "magnetic_order": "none"}, "notes_on_the_results": {"notes": ["Within 1.5 eV of the Fermi level the density of states, per eV and atom and averaged over about 0.1 eV, is highest (1.20) at +1.45 eV. Within 1.5 eV of the Fermi level it is lowest (0.12) at −1.05 eV."]}, "run_times": {"this_property": ["Our DFT code, r²SCAN single point with density of states, 2 runs (10 atoms, 243 k-points, 1,156-point k-mesh for the density of states): 26 to 27 s each on 16 vCPUs (AMD EPYC).", "Of these, the runs added for the analysis of the shells (methods run: r²SCAN) used 6.9 vCPU-minutes.", "Of these, the runs added for the analysis of the Fermi level (methods run: r²SCAN) used 7.2 vCPU-minutes.", "A calculation may also rest on runs that weren't added for it."]}}